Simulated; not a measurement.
{"formula": "SrMgIn6", "space_group": "Amm2", "property": "optical response and colour of a metal", "method": {"name": "r²SCAN", "program": "dft", "known_error": "In our tests on 21 metals, its reflectance near 633 nm missed the measured one by 4 percentage points in the median, but by 19 to 28 in copper, TiN and AuAl₂, and in an earlier test by 38 in VN."}, "notes": ["The spectrum is that of independent particles, without local fields or spin–orbit coupling. The free electrons' damping isn't calculated, but taken as 0.1 eV. The transitions between bands are smeared by 0.1 eV, and their lifetimes, which would smooth peaks and dips, are left out.", "A reflectance is a flat surface's at normal incidence, and the colour is that of its mirror reflection in daylight. They and ε are means over polarisations. The film is free-standing and has that mean ε, and the sunlight is AM1.5G. The sphere is far smaller than the wavelength, and a value for a range is a mean over photon energy.", "The lowest plasmon is taken as the first energy at which ε₁ rises through zero with an ε₂ under 2, or under 5 if that zero is sharp. The strongest peak of energy loss can lie far higher. Over 8 eV ε₁ often grazes zero, so the plasmon can be many eV wide, and another zero could have counted. Its energy hasn't been tested against measurement."], "structure": {"cell": {"a": 4.645, "b": 7.65, "c": 12.452}, "sites": [["Sr", "2a", 0, 0, 0], ["Mg", "2b", 0.5, 0, 0.2405], ["In", "2a", 0, 0, 0.4489], ["In", "2b", 0.5, 0, 0.8013], ["In", "4d", 0, 0.2513, 0.7531], ["In", "4e", 0.5, 0.1945, 0.5768]], "relaxed_in": "r²SCAN", "starting_structure": "a calculated one from the Alexandria database"}, "values": {"unscreened_plasma_energy_of_free_electrons_eV": 4.91, "least_unscreened_plasma_energy_over_polarisations_eV": 4.47, "polarisation_of_plasmon_and_onset": "along a", "lowest_plasmon_eV": 11.08, "interband_onset_eV": null, "reflectance_percent": {"450 nm": 75, "550 nm": 74, "633 nm": 77, "650 nm": 77}, "permittivity_at_633_nm": {"ε1": -22, "ε2": 21}, "interband_ε2": {"0.5 eV": 135, "0.75 eV": 82, "1 eV": 66, "1.25 eV": 47, "1.5 eV": 35, "2 eV": 20, "3 eV": 8.4, "5 eV": 3.0}, "plasmonic_quality_−ε1/ε2_at_633_nm": 1.1, "colour_CIELAB": {"L*": 89, "a*": 1, "b*": 1, "C*": 1}, "sunlight_absorbed_by_an_opaque_piece_percent": 23, "daylight_through_a_10_nm_film_percent": 20, "width_of_hyperbolic_range_eV": 0.0, "absorption_of_a_small_sphere_in_water_um2_per_um3": {"400 to 700 nm": 11, "700 to 1350 nm": 2.6}, "mean_interband_ε2_from_800_to_2500_nm": 69}, "ground_state": {"method": "r²SCAN", "program": "dft", "energy_above_hull_meV_per_atom": 85, "magnetic_order": "none"}, "notes_on_the_results": {"notes": ["The free electrons' plasma energy is 4.91 eV (5.3 along a, 4.5 along b and 4.9 along c). The plasmon is given for light polarised along a, where the crystal conducts best. With the transitions between bands, the lowest plasmon lies at 11.08 eV, where that polarisation's ε₁ rises through zero and ε₂, with the free electrons' part, is 0.18.", "For light polarised along a, the ε₂ of the transitions between bands is already over 1 at 0.3 eV, the lowest energy that is looked at, so no onset is given. A clear window, in which it stays under 1 just above the plasmon, is looked for only where the plasmon lies under 5 eV.", "At 633 nm, depending on the polarisation, it reflects 76% along a, 78% along b and 76% along c, a contrast of 2 points.", "The absorption of a small sphere of it in water has no strong, clear peak between 0.5 and 5 eV, but rises to 144 μm² per μm³ by 5 eV. The sphere's plasmon needs ε₁ near −3.5 and a small ε₂."]}, "run_times": {"this_property": ["r²SCAN single point with independent-particle optics (8 atoms, 288 k-points, 72-point k-mesh for the optics, 117 bands, k·p interpolation between the k-points): 88 s on 4 vCPUs (AMD EPYC)."]}}